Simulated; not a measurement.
{"formula": "KPrSiS4", "space_group": "P2_1", "property": "second-order optical susceptibility", "method": {"name": "r²SCAN perturbation theory to third order, for the electrons at low frequency with the ions held, on the structure from r²SCAN+rVV10", "program": "Our DFT code, with our own scripts for the figures over directions", "known_error": "In our tests on 17 crystals with gaps over 1.5 eV in r²SCAN, a main entry was typically 15% from the one measured with infrared light and at worst 3 times it, in NaNO₂, and small entries were far rougher."}, "notes": ["The response has local fields but no excitons, and keeps r²SCAN's own gap, which is about 3.0 eV on its k-mesh, though a mesh can miss the band edges.", "d is half of χ⁽²⁾, in Voigt's notation with x along a, y along b and z normal to both. Symmetry, and Kleinman's at low frequency, gives the entries that aren't listed, and all change sign in the inverted crystal.", "A powder's d is Kurtz and Perry's root mean square over orientations, which ignores phase matching. The largest d is a size, without its sign.", "The tests that give the known error had no compound of Pr.", "The remaining notes are on the crystal's structure and ground state.", "Pr is calculated as trivalent, with its 4f electrons held in the core, so their moment and levels are left out. Its PAW file is pslibrary's, regenerated with an added f projector that was set by agreement with VASP.", "The gap in r²SCAN+rVV10 is usually too narrow, but the 4f levels that are left out, above all Pr's and Tb's, can really lie inside a wide gap, and make the real one narrower still."], "values": {"powder_d_pm_per_V": 1.57, "largest_d_with_pump_and_harmonic_polarised_alike_pm_per_V": 2.06, "light_polarised_for_that_d": "along b", "d_pm_per_V": {"d22": 2.06, "d16": -1.72, "d23": -1.38, "d14": 0.46}, "refractive_indices_for_light_polarised": {"at θ = 3° from z and φ = 0° from x": 1.943, "along b": 2.147, "at θ = 87° from z and φ = 180° from x": 2.199}, "miller_ratio_pm_per_V": 0.04}, "structure": {"cell": {"a": 6.523, "b": 6.617, "c": 8.574, "beta": 107.72}, "sites": [["K", "2a", 0.2223, 0, 0.4324], ["Pr", "2a", 0.2706, 0.0132, 0.9487], ["Si", "2a", 0.2864, 0.4885, 0.1879], ["S", "2a", 0.0917, 0.4878, 0.3423], ["S", "2a", 0.1018, 0.456, 0.9367], ["S", "2a", 0.4834, 0.7506, 0.2221], ["S", "2a", 0.4847, 0.75, 0.7655]], "relaxed_in": "r²SCAN+rVV10", "starting_structure": "a calculated one from the Open Quantum Materials Database"}, "ground_state": {"method": "r²SCAN+rVV10", "program": "our DFT code", "energy_above_hull_meV_per_atom": 0, "magnetic_order_without_4f_moments": "none"}, "notes_on_the_results": {"notes": ["Miller's ratio is the powder's d over the cube of the mean linear susceptibility. The run bounds its own numerical error at 0.04 pm/V in an entry of d."]}, "run_times": {"this_property": ["Our DFT code, r²SCAN DFPT Raman tensors and χ⁽²⁾ with their ground state, 2 runs (14 atoms): 8.6 min (48 k-points, 4×4×4 k-mesh for the field's response in a reduced basis) and 13 min (100 k-points, 144-point k-mesh for the field's response in a reduced basis) on 16 vCPUs (AMD EPYC)."]}}